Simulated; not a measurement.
{"material": "amorphous SiO₂/largely crystalline HfO₂ with an oxide layer of 75% Ag and 25% Sr", "family": "dipole layers between amorphous silica and largely crystalline hafnia", "design": {"dopant": "Ag", "codopant": "Sr", "share": 25}, "added_cations_1e14_per_cm2": {"Ag": 5.44, "Sr": 1.81}, "method": "Learned potentials made this structure. NEP89 quenched the two films, and PET-MAD relaxed them, and then, with every mass set to 25 u, melted the middle of the stack at 5000 K, held it at 3200 K for 4.5 ps, cooled it to 1400 K in 9 ps and then to 100 K, and relaxed it. r²SCAN at 500 eV (PAW, Γ point, dipole correction) then relaxed it for up to 12 steps, towards 0.12 eV/Å. Atoms tagged 0 stayed where the potentials put them, and those tagged 2 moved as one body. The undoped stacks' and crystalline oxides' values were calculated beforehand in the DFT code, with the same PAW files. A threshold shift is the vacuum step of a blank, which is the same stack with a layer of HfO₂, less this stack's.", "check_against_measurements": "This method missed its check: for six elements, differences between mean shifts were 0.32 V off, where 0.25 was allowed and predicting no change gives 0.44. That supports a large change's direction, and not its size. The other quantities are unchecked. No measured shift was compared for Ag. Measured with Sr alone, in other stacks: the most negative of five caps of unknown dose (Kirsch et al., Applied Physics Letters, 2008), whose shifts were 0.25 to 0.6 V in size (Sivasubramani et al., VLSI Symposium 2007).", "limits": "There is no silicon channel, gate metal or fixed charge, and the layer was put at the interface by hand. The potentials have no explicit long-range electrostatics. PET-MAD's energies favour large dipoles more than r²SCAN's do, so it probably exaggerates differences between layers. The slab's free faces can set its gap. The melt's height is fixed by an assumed volume for each oxide, which the added thickness mostly repeats.", "note": "This is one small glass. Its step scatters from glass to glass by 0.6 to 1.2 V, depending on the layer, so only the mean of many is a prediction. A state's shares are as the DFT code divides it among the atoms, and another division would give other shares.", "zero_of_the_shifts": "The blank only adds HfO₂ to HfO₂, which should shift nothing, yet its vacuum step lies 0.26 ± 0.05 V from that of the stack with no layer, for an unknown cause. So the zero of these shifts is unsure by about that much, and those from the blank were mostly more negative than the measured ones.", "threshold_shift_of_all_cells_V": {"mean": -1.051, "standard_error": 0.075, "cells": 123, "mean_from_the_stack_with_no_layer": -0.787}, "r2SCAN": {"vacuum_step_hafnia_less_silica_eV": -1.026, "slab_gap_eV": 2.098, "highest_filled_state_shares": {"Si": 0.03, "O": 0.52, "Hf": 0.0, "Ag": 0.45, "Sr": 0.0}, "lowest_empty_state_shares": {"Si": 0.02, "O": 0.43, "Hf": 0.06, "Ag": 0.45, "Sr": 0.03}, "threshold_shift_V": -0.378, "largest_force_left_eV_per_angstrom": 0.07, "dopants": {"Ag": {"effective_coordination_number": 2.1, "oxygen_bond_angstrom": 2.151, "share_of_its_oxygens_on_Si": 0.44, "share_of_its_oxygens_on_Hf": 0.56}, "Sr": {"effective_coordination_number": 4.5, "oxygen_bond_angstrom": 2.596, "share_of_its_oxygens_on_Si": 0.2, "share_of_its_oxygens_on_Hf": 0.9}}, "Si_O_Si_bridges": 44, "oxygens_on_one_Si": 8, "O_O_bonds": 0}, "structure_from_the_learned_potentials": {"cell_angstrom": [10.5, 10.5, 28.0], "elements": "Si O Si O O Si Si O Si O O O O Si O Si O O O O Si O Si O O Si Si Si O O O O Si O O Si O O O Si O O O Si O Si O O O O O O O Si Si O O O O O O O Si Si Si O Si O O Si O O O Hf O O O Hf Hf O Hf O O O O O O O O O O Hf O O O Hf O O O Hf O O O O O Hf O O O Hf O Hf O Hf Hf O Hf O O O O O Hf Hf O Hf Hf O O O Hf O Hf Hf O O Hf O O O Hf O Hf Hf O Ag Sr Ag Ag O O O Sr O Ag Ag Ag", "tags": "0000110001101111111110100001111010101101010011010100110011100000000011001221112122121221222111111121221122212212212212111222111122122112212221111111111111111", "positions_angstrom": [[4.75, 7.036, 8.433], [2.42, 5.132, 5.687], [0.911, 1.338, 5.952], [9.968, 1.146, 5.183], [8.623, 10.469, 12.509], [7.321, 5.614, 9.073], [4.015, 5.354, 6.064], [6.361, 6.863, 8.643], [9.177, 10.267, 5.616], [10.155, 8.15, 9.607], [6.023, 10.375, 11.618], [8.077, 5.046, 7.785], [4.03, 6.057, 12.364], [5.032, 1.08, 11.161], [6.659, 4.312, 9.801], [1.465, 8.095, 12.981], [2.608, 4.933, 10.367], [9.258, 7.354, 12.166], [4.724, 0.873, 9.524], [2.191, 8.624, 9.138], [1.451, 4.63, 9.226], [4.184, 5.686, 7.673], [3.14, 6.355, 11.042], [8.884, 2.545, 7.898], [4.571, 6.675, 5.276], [6.017, 2.934, 6.04], [1.333, 4.062, 6.28], [7.386, 9.599, 11.875], [1.84, 7.206, 11.642], [7.869, 8.836, 10.546], [2.95, 8.547, 13.574], [9.097, 10.41, 7.256], [10.049, 2.363, 10.677], [2.568, 8.235, 5.296], [3.663, 1.084, 12.006], [8.727, 3.839, 6.924], [0.68, 9.505, 12.565], [8.576, 2.954, 11.049], [7.56, 3.459, 5.835], [8.985, 7.641, 10.55], [10.188, 4.301, 6.287], [5.785, 7.468, 15.158], [1.618, 2.688, 5.446], [0.97, 7.788, 8.648], [0.947, 6.11, 8.798], [10.195, 0.283, 12.859], [4.386, 8.223, 7.372], [0.176, 1.627, 12.006], [6.209, 0.022, 7.291], [9.877, 1.039, 9.729], [0.701, 8.116, 7.114], [10.209, 9.089, 5.095], [0.452, 3.562, 10.041], [8.221, 7.28, 13.418], [6.171, 10.5, 5.661], [0.667, 1.459, 7.551], [8.4, 6.222, 10.088], [5.872, 2.474, 11.427], [4.122, 7.055, 9.937], [5.818, 1.536, 5.2], [7.659, 10.104, 5.086], [1.819, 3.884, 7.802], [4.148, 8.184, 5.75], [5.887, 1.155, 8.401], [1.2, 8.951, 5.81], [4.926, 4.071, 5.647], [9.696, 1.158, 8.142], [5.078, 9.391, 5.16], [7.595, 5.875, 13.863], [7.09, 2.867, 10.402], [1.77, 10.483, 5.821], [5.759, 2.565, 7.61], [7.384, 4.358, 19.266], [4.523, 2.508, 22.49], [0.523, 9.511, 20.902], [6.088, 6.028, 17.51], [6.615, 3.516, 16.549], [5.542, 9.788, 18.604], [7.189, 7.758, 21.387], [4.726, 3.892, 18.859], [4.526, 6.006, 22.489], [3.38, 0.758, 22.912], [4.837, 1.284, 18.369], [5.822, 7.756, 22.86], [1.915, 0.958, 19.224], [0.525, 6.01, 20.901], [5.774, 9.51, 20.903], [4.479, 7.998, 18.82], [0.57, 4.258, 22.856], [8.299, 2.508, 21.098], [8.302, 6.008, 21.096], [10.317, 7.104, 15.956], [7.148, 7.737, 19.318], [8.626, 2.13, 17.827], [9.861, 6.769, 18.393], [4.804, 5.928, 18.987], [7.121, 1.535, 9.427], [2.794, 2.923, 16.799], [8.63, 4.258, 22.909], [1.113, 5.933, 18.817], [5.771, 2.509, 20.903], [3.382, 7.759, 22.911], [8.42, 6.046, 16.469], [2.923, 6.937, 15.706], [0.52, 2.507, 20.899], [9.775, 2.507, 22.486], [3.379, 4.258, 22.914], [3.96, 9.65, 16.913], [5.821, 4.257, 22.859], [9.778, 9.507, 22.49], [7.077, 0.703, 19.301], [9.774, 6.007, 22.487], [0.573, 0.759, 22.859], [4.145, 6.919, 14.163], [1.938, 4.258, 21.386], [3.052, 9.509, 21.099], [3.118, 2.446, 18.699], [5.774, 6.007, 20.902], [2.065, 4.313, 14.23], [10.397, 0.711, 14.41], [1.836, 4.103, 19.304], [8.632, 0.76, 22.914], [4.525, 9.508, 22.488], [7.188, 0.758, 21.388], [8.712, 8.121, 14.795], [2.754, 4.747, 15.993], [7.985, 6.183, 18.518], [4.638, 5.085, 15.077], [3.049, 2.509, 21.101], [3.052, 6.007, 21.1], [6.539, 2.588, 18.535], [5.822, 0.76, 22.861], [1.938, 0.757, 21.384], [2.857, 8.12, 17.442], [5.851, 0.064, 14.53], [8.3, 9.508, 21.106], [1.94, 7.758, 21.385], [0.803, 5.385, 16.694], [8.631, 7.755, 22.913], [0.572, 7.759, 22.858], [7.187, 4.258, 21.385], [6.891, 9.497, 17.176], [6.86, 9.102, 15.301], [6.622, 5.344, 15.67], [3.077, 5.939, 17.92], [9.913, 3.717, 17.203], [3.436, 0.234, 14.672], [0.836, 2.655, 14.448], [2.541, 10.102, 10.572], [0.653, 7.278, 14.129], [7.041, 8.415, 12.992], [1.847, 7.723, 19.265], [9.927, 0.239, 19.006], [0.882, 8.48, 16.81], [6.349, 1.848, 15.403], [3.052, 3.198, 12.595], [9.15, 1.342, 15.975]]}, "structure_after_r2SCAN": {"cell_angstrom": [10.5, 10.5, 28.0], "elements": "Si O Si O O Si Si O Si O O O O Si O Si O O O O Si O Si O O Si Si Si O O O O Si O O Si O O O Si O O O Si O Si O O O O O O O Si Si O O O O O O O Si Si Si O Si O O Si O O O Hf O O O Hf Hf O Hf O O O O O O O O O O Hf O O O Hf O O O Hf O O O O O Hf O O O Hf O Hf O Hf Hf O Hf O O O O O Hf Hf O Hf Hf O O O Hf O Hf Hf O O Hf O O O Hf O Hf Hf O Ag Sr Ag Ag O O O Sr O Ag Ag Ag", "tags": "0000110001101111111110100001111010101101010011010100110011100000000011001221112122121221222111111121221122212212212212111222111122122112212221111111111111111", "positions_angstrom": [[4.75, 7.036, 8.433], [2.42, 5.132, 5.687], [0.911, 1.338, 5.952], [9.968, 1.146, 5.183], [8.712, 10.479, 12.41], [7.327, 5.624, 9.07], [4.015, 5.354, 6.064], [6.361, 6.863, 8.643], [9.177, 10.267, 5.616], [10.156, 8.192, 9.536], [6.075, 10.369, 11.555], [8.077, 5.046, 7.785], [4.118, 6.033, 12.298], [5.073, 1.074, 11.142], [6.667, 4.327, 9.806], [1.624, 8.155, 12.87], [2.645, 4.911, 10.335], [9.386, 7.433, 12.07], [4.725, 0.885, 9.516], [2.205, 8.62, 9.114], [1.46, 4.637, 9.22], [4.184, 5.686, 7.673], [3.188, 6.325, 11.011], [8.884, 2.545, 7.898], [4.571, 6.675, 5.276], [6.017, 2.934, 6.04], [1.333, 4.062, 6.28], [7.457, 9.624, 11.79], [1.908, 7.2, 11.567], [7.885, 8.849, 10.455], [3.132, 8.62, 13.386], [9.097, 10.41, 7.256], [10.057, 2.384, 10.657], [2.568, 8.235, 5.296], [3.711, 1.07, 11.99], [8.727, 3.839, 6.924], [0.796, 9.538, 12.443], [8.584, 2.962, 11.044], [7.56, 3.459, 5.835], [9.01, 7.667, 10.484], [10.188, 4.301, 6.287], [6.002, 7.573, 15.088], [1.618, 2.688, 5.446], [0.97, 7.788, 8.648], [0.955, 6.117, 8.807], [10.288, 0.283, 12.771], [4.386, 8.223, 7.372], [0.23, 1.668, 11.967], [6.209, 0.022, 7.291], [9.874, 1.048, 9.728], [0.701, 8.116, 7.114], [10.209, 9.089, 5.095], [0.445, 3.588, 10.021], [8.389, 7.35, 13.341], [6.171, 10.5, 5.661], [0.667, 1.459, 7.551], [8.417, 6.238, 10.069], [5.888, 2.477, 11.424], [4.137, 7.07, 9.922], [5.818, 1.536, 5.2], [7.659, 10.104, 5.086], [1.819, 3.884, 7.802], [4.148, 8.184, 5.75], [5.887, 1.155, 8.401], [1.2, 8.951, 5.81], [4.926, 4.071, 5.647], [9.696, 1.158, 8.142], [5.078, 9.391, 5.16], [7.792, 5.927, 13.749], [7.098, 2.88, 10.395], [1.77, 10.483, 5.821], [5.759, 2.565, 7.61], [7.786, 4.462, 19.089], [4.957, 2.633, 22.294], [0.957, 9.637, 20.706], [6.405, 6.131, 17.404], [6.874, 3.601, 16.389], [5.946, 9.887, 18.46], [7.623, 7.883, 21.191], [5.097, 4.008, 18.715], [4.96, 6.132, 22.293], [3.814, 0.884, 22.716], [5.222, 1.38, 18.21], [6.256, 7.882, 22.664], [2.335, 1.081, 19.032], [0.959, 6.135, 20.705], [6.207, 9.636, 20.707], [4.848, 8.111, 18.636], [1.004, 4.383, 22.66], [8.733, 2.633, 20.902], [8.735, 6.134, 20.9], [10.562, 7.224, 15.87], [7.553, 7.907, 19.122], [8.949, 2.32, 17.662], [10.203, 6.869, 18.19], [5.088, 6.044, 18.851], [7.123, 1.544, 9.422], [3.171, 3.012, 16.597], [9.063, 4.384, 22.713], [1.47, 6.047, 18.622], [6.204, 2.635, 20.707], [3.815, 7.884, 22.715], [8.703, 6.116, 16.318], [3.186, 7.039, 15.506], [0.954, 2.632, 20.703], [10.209, 2.632, 22.29], [3.813, 4.384, 22.718], [4.305, 9.747, 16.706], [6.255, 4.382, 22.663], [10.211, 9.633, 22.294], [7.49, 0.816, 19.116], [10.208, 6.132, 22.291], [1.007, 0.885, 22.663], [4.401, 7.049, 13.996], [2.372, 4.384, 21.19], [3.485, 9.634, 20.903], [3.525, 2.574, 18.501], [6.207, 6.133, 20.706], [2.208, 4.349, 14.102], [10.511, 0.673, 14.32], [2.245, 4.234, 19.112], [9.065, 0.886, 22.718], [4.959, 9.634, 22.292], [7.622, 0.884, 21.192], [8.9, 8.215, 14.678], [3.032, 4.829, 15.787], [8.314, 6.3, 18.359], [4.893, 5.19, 14.899], [3.482, 2.634, 20.905], [3.486, 6.133, 20.904], [6.911, 2.697, 18.378], [6.255, 0.885, 22.665], [2.372, 0.883, 21.188], [3.2, 8.232, 17.244], [6.03, 0.16, 14.353], [8.734, 9.634, 20.91], [2.374, 7.884, 21.189], [1.115, 5.504, 16.515], [9.065, 7.881, 22.717], [1.006, 7.885, 22.662], [7.621, 4.384, 21.189], [7.255, 9.652, 17.001], [7.051, 9.222, 15.156], [6.855, 5.435, 15.556], [3.419, 6.05, 17.704], [10.197, 3.872, 16.942], [3.613, 0.342, 14.55], [0.9, 2.726, 14.345], [2.585, 10.129, 10.498], [0.84, 7.348, 14.032], [7.154, 8.435, 12.912], [2.236, 7.82, 19.077], [10.359, 0.537, 18.863], [1.222, 8.587, 16.65], [6.536, 1.947, 15.22], [3.144, 3.181, 12.527], [9.326, 1.443, 15.834]]}, "run_times": ["melt and quench of 2 cells with the learned potential PET-MAD, 64 runs (157 atoms): 2,708 to 5,599 s each on 4 vCPUs (AMD EPYC, Intel Xeon).", "r²SCAN relaxation, 125 runs (157 atoms): 108 to 845 s each on 16 vCPUs (AMD EPYC, Intel Xeon).", "HSE06 single point, 4 runs (157 atoms): 424 to 968 s each on 16 vCPUs (AMD EPYC, Intel Xeon)."]}